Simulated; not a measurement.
{"conductor": "CuAl2 (θ phase)", "space_group": "I4/mcm (140)", "shape": "a free-standing wire along [001]", "atoms_in_the_bare_cut's_repeat": "Al4Cu2", "nominal_diameter_nm_at_r²SCAN's_lattice": 0.48, "series": ["The wires of CuAl2 (θ phase) along [001]"], "about": "The ballistic conductance counts the channels that are open along the current, with the atoms at rest. It's the most that this perfect periodic structure could pass, with ideal contacts, and isn't a resistivity: a real line conducts far less once it's longer than a mean free path, and roughness can scatter its surface's states most.", "method": "Plane-wave PAW DFT in VASP, in r²SCAN, PBEsol and RPBE, at 450 eV, with the datasets Al and Cu, about 11 Å of vacuum and no dipole correction. The structure is r²SCAN's, and in PBEsol and RPBE it's scaled evenly to that method's own bulk volume, without being relaxed again. The self-consistent run, which gives the work function, has a Gaussian smearing of 0.06 eV, and k-points that span 60 Å or more. In its fixed potential we took the bands and their slopes at 70 k-points in r²SCAN, on a mesh that is 9 times as fine near the Fermi level. Our own script then continued each level linearly across its cell of that mesh, found the chemical potential at 300 K, and averaged the number of open channels over the electrons' energies. The bulk's values are calculated likewise, along the same direction. The nominal diameter and cross-section are those of a cylinder that holds the conductor's atoms at the bulk's mean volume for an atom. The excess energy is at 0 K, over as much of the bulk crystal as its atoms make. 1 fΩ m² is 10⁻¹⁵ Ω m², and one quantum is 77.5 µS.", "structure_found_by": "Of the round cuts of about this diameter through the crystal, we took the one that breaks the fewest bonds for its girth and keeps near the formula, by a count of bonds and not by DFT. It keeps r²SCAN's bulk lattice along its axis, in the shortest repeat. PBEsol relaxed all its atoms, both as cut and from a shaken start with no symmetry. The shaken one ended 0.031 eV lower, and r²SCAN then relaxed that. Longer repeats and other packings weren't searched, so it needn't be the lowest form, and a real wire might reconstruct or break up. r²SCAN's relaxation has 0.1 eV of smearing, and k-points that span 40 Å or more. With those it also tried a start with parallel moments and one with mixed signs. No moment of 0.1 μB stayed that lowers the cell by 3 meV, so the final runs start with no spin. r²SCAN was also searched again with its final run's settings, from parallel and mixed moments, and the lowest settled state is taken if it's over 3 meV lower, in that method alone and with no further relaxation.", "tests": "Our sums gave free electrons' exact conductance within 1% in one, two and three dimensions, but they can miscount at a node or a small gap, usually upwards, unless the mesh there is very fine. Several metals' bulk conductances are within about 1% of those that a second code, our DFT code, gave by another method, and CoSi's and CuAl2's within 3%. A finer mesh moved most tested bulks' by at most about 1%. In six wires, of Cu, Ru, Mo, NiAl, CoSi and NbAs, a cutoff of 600 eV, 5 Å more vacuum or denser k-points in the self-consistent run moved r²SCAN's conductance by at most 1.3%, its excess energy by 0.2% and its work function by 0.09 eV (2%). Two other settings matter more. ", "lab_check": "The conductance hasn't been checked against measurements. The work functions missed our check, on 24 clean faces of ten elements, in films of 1.5 nm or more, against Derry, Kern and Worth's recommended values (as arXiv:1902.07811 quotes them). On average r²SCAN's were 0.28 eV (5.9%) off, PBEsol's 0.20 eV (4.2%) and RPBE's 0.41 eV (8.7%), mostly too low, where our mark was 5%. Their changes between faces were 38 to 43% off, against a mark of 35%, though about 89% had the right sign.", "doubts": ["Some of these results are doubtful; see the notes after them."], "results": {"r²SCAN": {"ballistic_conductance_along": {"[001]": {"in_quanta_of_2e2_over_h": 0.641, "per_area_of_the_cross_section_per_fOhm_m2": 0.276, "the_bulk's_per_fOhm_m2": 1.11, "over_the_bulk's": 0.248, "quanta_with_the_chemical_potential_shifted_by_eV": {"-0.2": 2.94, "-0.1": 1.74, "+0.1": 1.6, "+0.2": 3.89}, "conductivity_over_the_bulk's_if_all_states_had_one_lifetime": 0.144}}, "density_of_states_at_the_chemical_potential_per_eV_and_atom_of_the_conductor": 0.132, "the_bulk's_density_of_states": 0.309, "work_function_eV": 4.19, "excess_energy_eV_per_atom": 1.144, "excess_energy_per_nominal_surface_J_m2": 1.53}, "PBEsol": {"lengths_scaled_by": 1.0025, "ballistic_conductance_along": {"[001]": {"in_quanta_of_2e2_over_h": 0.826, "per_area_of_the_cross_section_per_fOhm_m2": 0.354, "the_bulk's_per_fOhm_m2": 1.14, "over_the_bulk's": 0.31, "quanta_with_the_chemical_potential_shifted_by_eV": {"-0.2": 3.01, "-0.1": 2.27, "+0.1": 2.7, "+0.2": 4.47}, "conductivity_over_the_bulk's_if_all_states_had_one_lifetime": 0.161}}, "density_of_states_at_the_chemical_potential_per_eV_and_atom_of_the_conductor": 0.204, "the_bulk's_density_of_states": 0.327, "work_function_eV": 4.17, "excess_energy_eV_per_atom": 1.198, "excess_energy_per_nominal_surface_J_m2": 1.59}, "RPBE": {"lengths_scaled_by": 1.0202, "ballistic_conductance_along": {"[001]": {"in_quanta_of_2e2_over_h": 1.01, "per_area_of_the_cross_section_per_fOhm_m2": 0.417, "the_bulk's_per_fOhm_m2": 1.13, "over_the_bulk's": 0.369, "quanta_with_the_chemical_potential_shifted_by_eV": {"-0.2": 3.08, "-0.1": 2.67, "+0.1": 2.42, "+0.2": 3.91}, "conductivity_over_the_bulk's_if_all_states_had_one_lifetime": 0.185}}, "density_of_states_at_the_chemical_potential_per_eV_and_atom_of_the_conductor": 0.262, "the_bulk's_density_of_states": 0.335, "work_function_eV": 4.03, "excess_energy_eV_per_atom": 0.933, "excess_energy_per_nominal_surface_J_m2": 1.2}}, "agreement_on_the_conductance_per_area": {"[001]": {"range_across_methods_as_percent_of_their_mean": 40, "it_is": "below the bulk's in every method"}}, "inside_the_wire": {"about": "In r²SCAN. The shares of the conductance along [001] weigh each state by its projections on the atoms' spheres, which favour d orbitals.", "a_bond_joins_atoms_of_the_ideal_cut_within_A": 3.06, "percent_of_the_bulk's_bonds_lost": 42, "mean_change_in_a_bond's_length_percent": -4.0, "widest_distance_across_between_nuclei_A": 3.5, "percent_of_atoms_that_lost_a_bond": 100, "percent_of_the_conductance_on_those": 100}, "structure_in_r²SCAN": {"repeat_A": [[4.7938, 0.0, 0.0]], "currents'_directions": {"[001]": [1.0, 0.0, 0.0]}, "atoms_A": [["Cu", 1.202, 3.053, 5.762], ["Cu", 3.6, 2.977, 5.685], ["Al", 2.567, 5.107, 6.377], ["Al", -0.159, 3.625, 7.826], ["Al", 0.148, 5.195, 5.469], ["Al", 2.261, 2.714, 7.895]]}, "notes_on_the_results": {"doubts": ["In r²SCAN, PBEsol and RPBE it has a gap, so only thermal carriers conduct, and their number is very unsure, as these functionals usually underestimate gaps. The work function is then counted from within that gap."]}, "run_times": ["r²SCAN relaxation of a bulk crystal, in VASP, 2 runs (6 atoms): 89 to 274 s each on 16 vCPUs (AMD EPYC).", "r²SCAN bands of a bulk crystal, in VASP (6 atoms): 454 s on 32 vCPUs (AMD EPYC).", "PBEsol relaxation of a bulk crystal, in VASP, 2 runs (6 atoms): 40 to 126 s each on 16 vCPUs (AMD EPYC).", "PBEsol bands of a bulk crystal, in VASP (6 atoms): 163 s on 32 vCPUs (AMD EPYC).", "RPBE relaxation of a bulk crystal, in VASP, 2 runs (6 atoms): 39 to 134 s each on 16 vCPUs (AMD EPYC).", "RPBE bands of a bulk crystal, in VASP (6 atoms): 176 s on 32 vCPUs (Intel Xeon).", "PBEsol relaxation of a wire, in VASP, 2 runs (6 atoms): 43 to 62 s each on 16 vCPUs (AMD EPYC).", "r²SCAN relaxation of a wire, in VASP (6 atoms): 116 s on 16 vCPUs (AMD EPYC).", "r²SCAN single point of a wire, in VASP, 4 runs (6 atoms): 127 to 212 s each on 16 vCPUs (AMD EPYC).", "r²SCAN bands of a wire, in VASP (6 atoms): 505 s on 16 vCPUs (Intel Xeon).", "r²SCAN single point of a bulk crystal, in VASP (6 atoms): 137 s on 16 vCPUs (AMD EPYC).", "PBEsol bands of a wire, in VASP (6 atoms): 1,474 s on 16 vCPUs (Intel Xeon).", "PBEsol single point of a bulk crystal, in VASP (6 atoms): 90 s on 16 vCPUs (AMD EPYC).", "RPBE bands of a wire, in VASP (6 atoms): 1,523 s on 16 vCPUs (Intel Xeon).", "RPBE single point of a bulk crystal, in VASP (6 atoms): 90 s on 16 vCPUs (AMD EPYC)."]}